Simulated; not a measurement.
{"formula": "Y3Mg", "space_group": "Immm", "property": "relaxed structure and formation energy", "method": {"name": "r²SCAN", "program": "dft", "known_error": "On alloys and other crystals with few anions or none in our tests, it missed measured formation enthalpies by 0.05 eV per atom and volumes by 1.5% on average. Its competing phases and elements may have used any of our builds. Put on one zero, their energies agreed within 0.13 meV per atom in nine of ten, but about one magnetic run in fifty ended in another state."}, "notes": ["A learned potential took the relaxation's first steps, and DFT finished it. No distortion of lower symmetry was looked for, except any that an order of spins or orbitals brings, so the crystal may be unstable against one.", "The hull is built from a list of measured and predicted phases of these elements, in the same method. Most of those were relaxed by a learned potential and then loosely by DFT, which in a few left the potential's cell as it was.", "In our tests the cohesive energies of 22 transition metals missed by 0.4 eV per atom on average, and a compound carries its elements' errors in proportion.", "The states at the Fermi level are averaged over about 0.1 eV.", "A label such as Y1 counts that element's sites, in the structure's order.", "The formation energy is relative to hcp Y (ferromagnetic in r²SCAN, unlike the real metal; the moments lower that metal by about 40 meV per Y atom) and hcp Mg.", "The relaxed crystal is itself among the listed phases, one from the Materials Project."], "values": {"formation_energy_eV_per_atom": -0.022, "energy_above_hull_meV_per_atom": 34, "cohesive_energy_eV_per_atom": 3.54, "band_gap_eV": 0.0, "states_at_fermi_level_per_eV_per_atom": 1.01, "unenhanced_sommerfeld_coefficient_mJ_per_K2_per_mol_of_atoms": 2.38, "density_g_per_cm3": 3.96, "volume_Å3_per_atom": 30.51, "magnetic_order": "none", "dimensions_of_bonding": 3, "is_polar": false, "nearest_neighbours_Å": {"Y–Mg": 3.24}, "neighbours": {"Y1": "4 Mg at 3.34 Å and 10 Y (4 at 3.73, 4 at 3.76 and 2 at 3.88 Å)", "Y2": "2 Mg at 3.24 Å and 10 Y at 3.40 to 3.88 Å", "Mg": "8 Y (4 at 3.24 and 4 at 3.34 Å) [cube]"}, "shortest_distances_of_other_pairs_Å": {"Mg–Mg": 3.88}, "lowest_mixture_of_other_formulas": [{"formula": "YMg", "space_group": "Pm-3m", "share_of_atoms": 0.5, "formation_energy_eV_per_atom": -0.112, "structure_is_from": "the Materials Project"}, {"formula": "Y", "share_of_atoms": 0.5}], "energy_above_that_mixture_meV_per_atom": 34}, "structure": {"cell": {"a": 3.884, "b": 5.445, "c": 11.543}, "sites": [["Y", "2a", 0, 0, 0], ["Y", "4j", 0.5, 0, 0.2754], ["Mg", "2c", 0.5, 0.5, 0]], "relaxed_in": "r²SCAN", "before_relaxation": {"source": "a calculated one from the Alexandria database", "space_group": "Immm", "cell": {"a": 3.84, "b": 5.462, "c": 11.501}, "sites": [["Y", "2a", 0, 0, 0], ["Y", "4j", 0.5, 0, 0.2744], ["Mg", "2c", 0.5, 0.5, 0]]}}, "notes_on_the_results": {"notes": ["Another structure of this formula, one built by analogy with a form of Tb₃Mg, in space group P4/mmm, lies 3 meV per atom above the crystal, which counts as a tie, and its volume is about 2% larger.", "No lower state came from starting with parallel or opposed spins."]}, "run_times": {"relaxation_and_ground_state": ["The learned potential PET-MAD, first guess at the structure, which DFT may not use (4 atoms): 12 s on 4 vCPUs (AMD EPYC).", "r²SCAN single point, 13 runs: from 7 s (4 atoms, 480 k-points, light settings) to 24 s (8 atoms, 216 k-points, spin-polarised, light settings) on 4 vCPUs (AMD EPYC), summing to 3.0 min.", "r²SCAN single point, 3 runs (8 atoms, spin-polarised, light settings): from 9 s (240 k-points) to 12 s (216 k-points) on 16 vCPUs (AMD EPYC), summing to 33 s.", "r²SCAN relaxation (4 atoms, 320 k-points, 6 steps): 14 s on 4 vCPUs (AMD EPYC).", "r²SCAN relaxation (4 atoms, 1,728 k-points, 4 steps): 14 s on 16 vCPUs (AMD EPYC).", "r²SCAN single point with band energies (4 atoms, 360 k-points, bands at 307 k-points): 12 s on 4 vCPUs (AMD EPYC).", "Together these used 27 vCPU-minutes."]}}